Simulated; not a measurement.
{"formula": "BaAuSe2", "space_group": "P4mm", "property": "Bader charges", "method": {"name": "r²SCAN+rVV10, with Bader's analysis of the density", "program": "our DFT code", "known_error": "In our tests on over 100 crystals, our DFT code's and VASP's mean charges of an element differed by 0.01 e in the median, and by about 0.3 e at most, in perchlorates, where our DFT code's match a calculation with all the electrons."}, "notes": ["A Bader charge is not an oxidation state: in a salt it's usually smaller, and in an alloy it also counts how the atoms share the space.", "Our own script averages the atoms' charges, and gives any maximum of the density on a bond between two like atoms of a non-metal or metalloid to those atoms.", "Electrons between the atoms, as in an electride, count as an atom's unless the density has a maximum there.", "The values leave out spin–orbit coupling."], "structure": {"cell": {"a": 5.133, "c": 4.309}, "sites": [["Ba", "1a", 0, 0, 0], ["Au", "1b", 0.5, 0.5, 0.4081], ["Se", "2c", 0.5, 0, 0.4911]], "relaxed_in": "r²SCAN+rVV10", "starting_structure": "a calculated one from the Alexandria database"}, "values": {"mean_charges_e": {"Ba": 1.47, "Au": 0.04, "Se": -0.75}, "mean_basin_volumes_Å3": {"Ba": 26.6, "Au": 27.3, "Se": 29.8}}, "ground_state": {"method": "r²SCAN+rVV10", "program": "our DFT code", "energy_above_hull_meV_per_atom": 67, "magnetic_order": "none"}, "notes_on_the_results": {"notes": ["The remaining notes are on the crystal's structure and ground state.", "The crystal's relaxation began in space group Pmm2 with 4 atoms in the primitive cell, and ended within 0.03 Å of the higher symmetry of space group P4mm."]}, "run_times": {"this_property": ["Our DFT code, r²SCAN+rVV10 single point with Bader charges (4 atoms, 1,782 k-points): 38 s on 4 vCPUs (AMD EPYC)."]}}